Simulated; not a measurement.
{"material": "amorphous SiO₂/largely crystalline HfO₂ with an oxide layer of 75% Sn and 25% W", "family": "dipole layers between amorphous silica and largely crystalline hafnia", "design": {"dopant": "Sn", "codopant": "W", "share": 25}, "added_cations_1e14_per_cm2": {"Sn": 5.44, "W": 1.81}, "method": "Learned potentials made this structure. NEP89 quenched the two films, and PET-MAD relaxed them, and then, with every mass set to 25 u, melted the middle of the stack at 5000 K, held it at 3200 K for 4.5 ps, cooled it to 1400 K in 9 ps and then to 100 K, and relaxed it. r²SCAN at 500 eV (PAW, Γ point, dipole correction) then relaxed it for up to 12 steps, towards 0.12 eV/Å. Atoms tagged 0 stayed where the potentials put them, and those tagged 2 moved as one body. The undoped stacks' and crystalline oxides' values were calculated beforehand in the DFT code, with the same PAW files. A threshold shift is the vacuum step of a blank, which is the same stack with a layer of HfO₂, less this stack's.", "check_against_measurements": "This method missed its check: for six elements, differences between mean shifts were 0.32 V off, where 0.25 was allowed and predicting no change gives 0.44. That supports a large change's direction, and not its size. The other quantities are unchecked. No measured shift was compared for Sn. No measured shift was compared for W.", "limits": "There is no silicon channel, gate metal or fixed charge, and the layer was put at the interface by hand. The potentials have no explicit long-range electrostatics. PET-MAD's energies favour large dipoles more than r²SCAN's do, so it probably exaggerates differences between layers. The slab's free faces can set its gap. The melt's height is fixed by an assumed volume for each oxide, which the added thickness mostly repeats.", "note": "This is one small glass. Its step scatters from glass to glass by 0.6 to 1.2 V, depending on the layer, so only the mean of many is a prediction. A state's shares are as the DFT code divides it among the atoms, and another division would give other shares.", "zero_of_the_shifts": "The blank only adds HfO₂ to HfO₂, which should shift nothing, yet its vacuum step lies 0.26 ± 0.05 V from that of the stack with no layer, for an unknown cause. So the zero of these shifts is unsure by about that much, and those from the blank were mostly more negative than the measured ones. This layer's mean shift is negative from the blank and positive from the stack with no layer, so the calculation doesn't show which way it moves a threshold.", "threshold_shift_of_all_cells_V": {"mean": -0.111, "standard_error": 0.076, "cells": 116, "mean_from_the_stack_with_no_layer": 0.153}, "r2SCAN": {"vacuum_step_hafnia_less_silica_eV": -0.86, "slab_gap_eV": 2.561, "highest_filled_state_shares": {"O": 0.61, "Si": 0.01, "Hf": 0.01, "W": 0.02, "Sn": 0.35}, "lowest_empty_state_shares": {"O": 0.58, "Si": 0.06, "Hf": 0.0, "W": 0.0, "Sn": 0.36}, "threshold_shift_V": -0.748, "largest_force_left_eV_per_angstrom": 0.039, "dopants": {"Sn": {"effective_coordination_number": 4.59, "oxygen_bond_angstrom": 2.057, "share_of_its_oxygens_on_Si": 0.35, "share_of_its_oxygens_on_Hf": 0.69}, "W": {"effective_coordination_number": 4.55, "oxygen_bond_angstrom": 1.84, "share_of_its_oxygens_on_Si": 0.4, "share_of_its_oxygens_on_Hf": 0.3}}, "Si_O_Si_bridges": 40, "oxygens_on_one_Si": 16, "O_O_bonds": 1}, "structure_from_the_learned_potentials": {"cell_angstrom": [10.5, 10.5, 30.0], "elements": "O O O Si O Si O Si O O O Si Si O Si O Si O O Si O O O Si Si O O O Si Si O Si O Si O Si O Si O Si O O Si O Si O O O O Si O O O O O O O O O O Si O Si O Si O O O O O Si O Hf Hf O Hf O O O O O O Hf O Hf Hf O Hf O Hf O O O O O Hf Hf Hf O O Hf O Hf O O O O Hf Hf O O O Hf O O O Hf O O Hf O O O Hf O O O O O O Hf O Hf O O O Hf O O Hf O O Hf O W O O O O O O O O Sn O Sn O O O O W O Sn Sn Sn O O O Sn O", "tags": "11101001101000111110100100000011100101010110010010110101001111001000111022211212212212111122111211121212112121212212112221222121211121221212122111111111111111111111111111", "positions_angstrom": [[3.022, 5.757, 10.225], [5.157, 3.171, 13.976], [4.38, 0.184, 9.915], [3.048, 6.274, 8.646], [6.494, 6.588, 10.209], [3.704, 4.766, 6.181], [3.866, 1.414, 7.691], [4.303, 0.324, 11.534], [0.978, 10.329, 14.092], [5.513, 8.206, 5.566], [5.022, 4.45, 11.644], [8.765, 9.824, 6.499], [5.03, 0.634, 8.508], [2.208, 0.648, 5.742], [5.409, 8.151, 12.83], [4.602, 1.328, 16.312], [5.705, 7.562, 9.102], [1.338, 7.393, 16.93], [8.334, 1.564, 10.079], [8.962, 6.721, 6.69], [5.392, 8.072, 14.417], [8.94, 5.704, 7.97], [10.147, 10.12, 5.654], [3.862, 5.602, 11.628], [7.987, 1.631, 8.485], [7.657, 6.452, 5.719], [0.04, 3.918, 9.127], [5.44, 9.821, 7.617], [5.764, 9.775, 6.01], [8.961, 4.293, 8.766], [6.965, 7.915, 12.38], [7.34, 7.884, 10.817], [0.63, 1.492, 9.268], [3.611, 1.467, 6.091], [2.461, 5.691, 5.578], [5.452, 7.065, 15.697], [8.666, 0.412, 7.689], [0.218, 0.187, 15.487], [1.766, 6.825, 7.825], [1.346, 0.553, 12.681], [6.324, 6.992, 7.763], [8.111, 4.214, 10.143], [5.559, 3.116, 12.421], [6.371, 1.542, 8.558], [6.106, 6.777, 6.158], [10.145, 9.283, 15.992], [8.414, 3.063, 7.836], [5.112, 5.533, 5.755], [2.813, 0.196, 12.098], [1.471, 6.856, 6.216], [6.49, 8.874, 9.779], [0.363, 10.447, 11.524], [4.819, 0.511, 5.414], [1.85, 3.246, 10.951], [8.879, 8.308, 7.095], [7.197, 2.936, 12.212], [3.632, 4.993, 7.801], [3.628, 3.132, 5.768], [4.416, 7.043, 12.136], [9.918, 2.815, 11.472], [10.381, 7.691, 16.19], [4.065, 6.187, 15.538], [1.202, 9.896, 6.161], [1.726, 8.403, 5.681], [8.325, 2.886, 11.069], [1.096, 9.805, 7.765], [4.09, 7.516, 8.844], [7.354, 10.024, 5.682], [9.978, 6.792, 14.956], [4.92, 1.779, 11.812], [0.527, 2.801, 10.165], [10.402, 6.494, 5.948], [4.112, 9.386, 24.152], [9.369, 9.381, 24.164], [5.259, 0.633, 24.586], [0.575, 7.864, 19.098], [4.236, 7.648, 20.705], [0.332, 2.381, 22.767], [1.267, 5.905, 19.249], [5.584, 5.885, 22.767], [5.255, 4.136, 24.581], [3.771, 6.474, 18.614], [4.108, 5.883, 24.151], [8.115, 2.382, 22.581], [6.055, 0.475, 18.882], [1.45, 0.633, 23.049], [7.323, 0.649, 20.636], [8.34, 9.158, 20.437], [1.767, 4.057, 20.917], [8.264, 5.782, 20.447], [0.335, 9.383, 22.769], [8.11, 5.885, 22.58], [4.311, 0.625, 20.925], [9.54, 4.22, 20.871], [10.062, 1.922, 19.933], [1.444, 7.632, 23.045], [2.918, 5.965, 20.46], [3.278, 2.331, 20.477], [6.976, 7.515, 20.904], [2.818, 0.638, 24.524], [8.22, 2.328, 16.779], [0.012, 7.628, 24.579], [0.422, 3.957, 19.23], [5.254, 7.634, 24.582], [4.196, 4.324, 20.316], [7.087, 9.096, 18.967], [8.073, 0.634, 24.542], [5.513, 7.733, 19.078], [4.109, 2.383, 24.154], [4.383, 4.164, 17.338], [2.858, 5.88, 22.562], [9.646, 1.451, 15.369], [1.446, 4.131, 23.047], [2.863, 9.394, 22.564], [9.491, 7.44, 20.362], [5.59, 9.386, 22.772], [8.342, 2.559, 20.529], [6.72, 5.838, 18.73], [2.815, 4.134, 24.52], [9.366, 2.379, 24.164], [0.33, 5.88, 22.764], [1.906, 9.436, 18.852], [8.069, 7.634, 24.537], [6.7, 4.134, 23.063], [0.012, 4.13, 24.581], [1.985, 2.375, 18.89], [2.862, 2.381, 22.563], [6.875, 6.202, 15.614], [2.816, 7.635, 24.514], [7.258, 0.726, 17.344], [3.215, 9.5, 20.49], [1.2, 0.855, 16.637], [9.364, 5.879, 24.163], [7.476, 2.944, 18.706], [8.068, 4.132, 24.537], [8.118, 9.391, 22.581], [0.856, 2.953, 15.992], [0.016, 0.63, 24.584], [1.766, 0.623, 20.864], [6.704, 0.634, 23.066], [9.918, 9.716, 19.27], [5.589, 2.384, 22.773], [6.699, 7.634, 23.064], [1.678, 7.779, 20.883], [4.666, 2.956, 15.813], [5.085, 9.635, 12.288], [6.486, 3.234, 16.233], [4.942, 2.167, 19.123], [8.97, 8.176, 10.866], [1.34, 2.114, 13.147], [8.874, 4.326, 15.963], [0.206, 5.236, 11.96], [6.9, 4.162, 20.891], [0.824, 0.693, 18.908], [2.836, 3.198, 15.481], [2.817, 5.805, 17.02], [4.613, 9.564, 18.918], [9.2, 5.138, 18.703], [0.422, 4.113, 14.307], [1.325, 4.512, 17.174], [1.254, 4.048, 12.632], [10.103, 2.714, 17.625], [8.152, 5.796, 17.128], [8.881, 5.312, 14.038], [5.683, 4.019, 18.989], [9.364, 7.401, 17.463], [5.526, 7.828, 17.079], [9.559, 8.503, 9.574], [0.259, 10.116, 9.556], [2.804, 5.019, 12.775]]}, "structure_after_r2SCAN": {"cell_angstrom": [10.5, 10.5, 30.0], "elements": "O O O Si O Si O Si O O O Si Si O Si O Si O O Si O O O Si Si O O O Si Si O Si O Si O Si O Si O Si O O Si O Si O O O O Si O O O O O O O O O O Si O Si O Si O O O O O Si O Hf Hf O Hf O O O O O O Hf O Hf Hf O Hf O Hf O O O O O Hf Hf Hf O O Hf O Hf O O O O Hf Hf O O O Hf O O O Hf O O Hf O O O Hf O O O O O O Hf O Hf O O O Hf O O Hf O O Hf O W O O O O O O O O Sn O Sn O O O O W O Sn Sn Sn O O O Sn O", "tags": "11101001101000111110100100000011100101010110010010110101001111001000111022211212212212111122111211121212112121212212112221222121211121221212122111111111111111111111111111", "positions_angstrom": [[3.042, 5.744, 10.218], [5.189, 3.239, 13.934], [4.383, 0.176, 9.906], [3.048, 6.274, 8.646], [6.497, 6.568, 10.2], [3.704, 4.766, 6.181], [3.866, 1.414, 7.691], [4.326, 0.302, 11.527], [1.01, 10.319, 14.076], [5.513, 8.206, 5.566], [5.058, 4.391, 11.547], [8.765, 9.824, 6.499], [5.03, 0.634, 8.508], [2.208, 0.648, 5.742], [5.436, 8.12, 12.819], [4.659, 1.361, 16.218], [5.707, 7.551, 9.106], [1.408, 7.398, 16.884], [8.336, 1.566, 10.074], [8.962, 6.721, 6.69], [5.406, 8.083, 14.404], [8.94, 5.704, 7.97], [10.147, 10.12, 5.654], [3.917, 5.559, 11.597], [7.987, 1.631, 8.485], [7.657, 6.452, 5.719], [0.04, 3.918, 9.127], [5.44, 9.821, 7.617], [5.764, 9.775, 6.01], [8.961, 4.293, 8.766], [6.994, 7.898, 12.372], [7.346, 7.861, 10.806], [0.612, 1.49, 9.239], [3.611, 1.467, 6.091], [2.461, 5.691, 5.578], [5.492, 7.075, 15.678], [8.666, 0.412, 7.689], [0.258, 0.206, 15.468], [1.766, 6.825, 7.825], [1.373, 0.55, 12.674], [6.324, 6.992, 7.763], [8.126, 4.214, 10.149], [5.598, 3.1, 12.39], [6.371, 1.542, 8.558], [6.106, 6.777, 6.158], [10.223, 9.304, 16.008], [8.414, 3.063, 7.836], [5.112, 5.533, 5.755], [2.837, 0.209, 12.087], [1.471, 6.856, 6.216], [6.504, 8.858, 9.772], [0.389, 10.45, 11.513], [4.819, 0.511, 5.414], [1.872, 3.202, 10.929], [8.879, 8.308, 7.095], [7.234, 2.925, 12.222], [3.632, 4.993, 7.801], [3.628, 3.132, 5.768], [4.473, 6.984, 12.131], [9.935, 2.8, 11.457], [10.462, 7.705, 16.13], [4.122, 6.169, 15.515], [1.202, 9.896, 6.161], [1.726, 8.403, 5.681], [8.346, 2.882, 11.068], [1.096, 9.805, 7.765], [4.09, 7.516, 8.844], [7.354, 10.024, 5.682], [10.102, 6.856, 14.846], [4.99, 1.729, 11.829], [0.532, 2.792, 10.153], [10.402, 6.494, 5.948], [4.123, 9.409, 24.113], [9.38, 9.404, 24.125], [5.27, 0.656, 24.547], [0.595, 7.878, 19.054], [4.253, 7.664, 20.683], [0.344, 2.404, 22.728], [1.301, 5.926, 19.212], [5.595, 5.908, 22.728], [5.266, 4.159, 24.542], [3.788, 6.506, 18.585], [4.119, 5.906, 24.112], [8.126, 2.404, 22.542], [6.057, 0.47, 18.854], [1.461, 0.656, 23.01], [7.343, 0.675, 20.591], [8.351, 9.182, 20.402], [1.788, 4.074, 20.874], [8.287, 5.809, 20.412], [0.346, 9.406, 22.73], [8.121, 5.908, 22.541], [4.325, 0.638, 20.864], [9.547, 4.239, 20.837], [10.083, 1.96, 19.896], [1.456, 7.655, 23.006], [2.938, 5.98, 20.429], [3.303, 2.357, 20.439], [6.994, 7.535, 20.867], [2.83, 0.661, 24.486], [8.259, 2.36, 16.746], [0.023, 7.65, 24.54], [0.436, 3.989, 19.197], [5.265, 7.656, 24.544], [4.217, 4.349, 20.257], [7.107, 9.115, 18.928], [8.084, 0.656, 24.504], [5.533, 7.744, 19.052], [4.12, 2.406, 24.115], [4.425, 4.18, 17.317], [2.869, 5.903, 22.524], [9.671, 1.452, 15.336], [1.457, 4.154, 23.008], [2.875, 9.417, 22.525], [9.497, 7.465, 20.291], [5.601, 9.409, 22.733], [8.353, 2.576, 20.494], [6.754, 5.866, 18.694], [2.826, 4.157, 24.481], [9.378, 2.402, 24.125], [0.341, 5.903, 22.725], [1.912, 9.461, 18.804], [8.081, 7.657, 24.498], [6.711, 4.157, 23.024], [0.023, 4.153, 24.543], [2.019, 2.386, 18.849], [2.873, 2.404, 22.524], [6.927, 6.242, 15.592], [2.827, 7.658, 24.476], [7.283, 0.785, 17.346], [3.229, 9.508, 20.449], [1.247, 0.898, 16.593], [9.375, 5.902, 24.124], [7.544, 3.038, 18.658], [8.08, 4.155, 24.498], [8.13, 9.414, 22.542], [0.92, 2.973, 15.96], [0.027, 0.653, 24.545], [1.781, 0.646, 20.824], [6.715, 0.657, 23.028], [9.938, 9.744, 19.26], [5.6, 2.406, 22.734], [6.71, 7.657, 23.025], [1.687, 7.804, 20.834], [4.716, 3.0, 15.77], [5.084, 9.579, 12.242], [6.527, 3.269, 16.197], [4.997, 2.194, 19.105], [8.978, 8.158, 10.841], [1.357, 2.109, 13.15], [8.921, 4.379, 15.925], [0.306, 5.226, 11.903], [6.909, 4.181, 20.85], [0.841, 0.719, 18.892], [2.881, 3.241, 15.447], [2.863, 5.822, 16.99], [4.619, 9.561, 18.876], [9.243, 5.181, 18.67], [0.462, 4.136, 14.261], [1.368, 4.539, 17.137], [1.324, 4.037, 12.606], [10.145, 2.747, 17.581], [8.186, 5.816, 17.104], [8.983, 5.361, 14.007], [5.726, 4.04, 18.956], [9.424, 7.396, 17.379], [5.547, 7.842, 17.055], [9.554, 8.517, 9.56], [0.277, 10.116, 9.56], [2.891, 4.974, 12.763]]}, "run_times": ["melt and quench of 2 cells with the learned potential PET-MAD, 64 runs (170 atoms): 2,104 to 5,144 s each on 4 vCPUs (AMD EPYC, Intel Xeon).", "r²SCAN relaxation, 128 runs (170 atoms): 124 to 938 s each on 16 vCPUs (AMD EPYC, Intel Xeon).", "HSE06 single point, 3 runs (170 atoms): 432 to 1,078 s each on 16 vCPUs (AMD EPYC, Intel Xeon)."]}